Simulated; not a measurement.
{"formula": "Sm3GaC", "space_group": "Pm-3m", "property": "optical response and colour of a metal", "method": {"name": "r²SCAN", "program": "our DFT code", "known_error": "In our tests on 21 metals, its reflectance near 633 nm missed the measured one by 4 percentage points in the median, but by 19 to 28 in copper, TiN and AuAl₂, and in an earlier test by 38 in VN."}, "notes": ["The spectrum is that of independent particles, without local fields or spin–orbit coupling. The free electrons' damping isn't calculated, but taken as 0.1 eV. The transitions between bands are smeared by 0.1 eV, and their lifetimes, which would smooth peaks and dips, are left out.", "A reflectance is a flat surface's at normal incidence, and the colour is that of its mirror reflection in daylight. They and ε are means over polarisations. The film is free-standing and has that mean ε, and the sunlight is AM1.5G. The sphere is far smaller than the wavelength, and a value for a range is a mean over photon energy.", "The 4f electrons of Sm are held in the core, so every transition from or to them is missing.", "The remaining notes are on the crystal's structure and ground state.", "Sm is calculated as trivalent, with its 4f electrons held in the core, so their moment and levels are left out. Its PAW file is pslibrary's, regenerated with an added f projector that was set by agreement with VASP."], "caution": "Some of these results are doubtful; see the notes after them.", "structure": {"cell": {"a": 4.982}, "sites": [["Sm", "3c", 0, 0.5, 0.5], ["Ga", "1a", 0, 0, 0], ["C", "1b", 0.5, 0.5, 0.5]], "relaxed_in": "r²SCAN", "starting_structure": "a calculated one from the Materials Project"}, "values": {"unscreened_plasma_energy_of_free_electrons_eV": null, "lowest_plasmon_eV": null, "interband_onset_eV": null, "reflectance_percent": {"450 nm": 55, "550 nm": 48, "633 nm": 50, "650 nm": 50}, "permittivity_at_633_nm": {"ε1": 7.7, "ε2": 21}, "interband_ε2": {"0.5 eV": 31, "0.75 eV": 26, "1 eV": 20, "1.25 eV": 16, "1.5 eV": 16, "2 eV": 21, "3 eV": 11, "5 eV": 6.4}, "colour_CIELAB": {"L*": 75, "a*": 4, "b*": -5, "C*": 6}, "sunlight_absorbed_by_an_opaque_piece_percent": 51, "daylight_through_a_10_nm_film_percent": 24, "absorption_of_a_small_sphere_in_water_um2_per_um3": {"400 to 700 nm": 14, "700 to 1350 nm": 4.8}, "mean_interband_ε2_from_800_to_2500_nm": 21}, "ground_state": {"method": "r²SCAN", "program": "our DFT code", "energy_above_hull_meV_per_atom": 17, "magnetic_order_without_4f_moments": "none"}, "notes_on_the_results": {"notes": ["In this method it is a semimetal, whose few free carriers depend on how the Fermi level is smeared. Their plasma energy comes out about 1.4 eV, which is too rough to count as a value, and the plasmon gets none either.", "Up to 8 eV, the mean ε₂ of the transitions between bands has local peaks of 21 at 1.9 eV, 13 at 3.8 eV and 4.8 at 6.3 eV. It is already over 1 at 0.3 eV, the lowest energy that is looked at, so no onset is given.", "Between 0.5 and 5 eV, a small sphere of it in water absorbs with its most prominent peak at 3.32 eV, where its cross-section for each volume is 38 μm² per μm³ and ε is −1.1 + 8.6i. By 5 eV that cross-section has risen further, to 81. The sphere's plasmon needs ε₁ near −3.5 and a small ε₂."]}, "run_times": {"this_property": ["Our DFT code, r²SCAN single point with independent-particle optics (5 atoms, 500 k-points, 50 empty bands): 1.9 min on 4 vCPUs (AMD EPYC)."]}}